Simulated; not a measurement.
{"formula": "ScNiSi", "space_group": "Pnma", "property": "surface energy and work function", "of": {"face": "(1 0 0)", "termination": "Sc, with Ni at 1.12 Å beneath it as cut"}, "method": {"name": "r²SCAN on a slab", "program": "dft", "known_error": "In our r²SCAN tests, work functions were 0.2 eV too low on average and up to 0.7 (37 faces of 16 crystals), and five elements' mean surface energies within 21% of measurement; compounds' are untested."}, "notes": ["The slab has no spin, so any moment that Ni would take up at the face is left out.", "The surface stress is rough: in our test on one face of a metal, it went from 0.8 to 1.9 N/m with the mesh and the thickness.", "The cut parts a slightly buckled plane of atoms, and a face that ends in the whole plane can have very different values.", "The cut breaks 21.8 Sc–Ni (2.87 to 3.01 Å), 21.8 Sc–Si (2.78 to 2.85 Å), 14.5 Sc–Sc (3.27 to 3.44 Å) and 7.3 Ni–Si (2.45 Å) bonds per nm², for the two new faces together.", "The slab is bare and stoichiometric. A learned potential (PET-OMat) chose its cut and starting positions, from which r²SCAN relaxed it. A reconstruction may have been missed, and no other thickness was tried."], "values": {"surface_energy_J_per_m2": 1.95, "work_function_eV": 2.69, "tensile_surface_stress_averaged_over_directions_N_per_m": 1.5, "outer_atoms_move_out_from_slab_middle_A": {"Sc": -0.22}}, "structure": {"cell": {"a": 6.413, "b": 3.987, "c": 6.909}, "sites": [["Sc", "4c", 0.0075, 0.25, 0.203], ["Ni", "4c", 0.3172, 0.25, 0.9211], ["Si", "4c", 0.1989, 0.25, 0.5936]], "relaxed_in": "r²SCAN", "starting_structure": "a calculated one from the Materials Project", "slab": {"atoms": 24, "thickness_A": 12.8, "surface_cell": {"a": 3.99, "b": 6.91, "gamma": 90.0}}}, "ground_state": {"method": "r²SCAN", "program": "dft", "energy_above_hull_meV_per_atom": 0, "magnetic_order": "none"}, "run_times": {"this_property": ["The learned potential PET-OMat, first guess at the structure, which DFT may not use (12 atoms): 14 s on 4 vCPUs (AMD EPYC).", "The learned potential PET-OMat, screening and relaxations of candidate slabs, 3 runs (at most 112 atoms): from 46 s (1 face) to 4.9 min (14 faces) on 16 vCPUs (AMD EPYC), summing to 6.4 min.", "r²SCAN relaxation in a fixed cell, 3 runs (cell with vacuum, 5 steps): from 35 s (24 atoms, 60 k-points) to 73 s (36 atoms, 40 k-points) on 16 vCPUs (AMD EPYC), summing to 2.7 min.", "r²SCAN single point, 6 runs: from 24 s (12 atoms, 1,260 k-points) to 52 s (24 atoms, 126 k-points, cell with vacuum) on 16 vCPUs (AMD EPYC), summing to 3.5 min.", "Together these used 3.4 vCPU-hours.", "These runs were for 3 cuts of its faces together."]}}